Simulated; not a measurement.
{"fragment": "SiH3", "formula": "SiH3", "covered_by": "Ni*, 18 in the cell, or 15.6 a nm²", "face": "NiSi₂(111)", "about": "Part of a network of reactions for the thermal atomic layer deposition of NiSi2 on itself. The slab was cut from the crystal at rev-vdW-DF2's lattice (a = 5.437 Å), and is 10.9 Å thick, with its lowest 50% of atoms held and Si outermost. In rev-vdW-DF2 it had the lowest surface energy of 18 endings of 9 low-index faces that aren't polar, each in its smallest cell, at chemical potentials midway between those of the film's equilibria with its two neighbouring solids. In rev-vdW-DF2's tests of this slab with Cl, CO and an adatom, a finer k-mesh than the energies' moved an energy of adsorption by up to 0.02 eV (2.5%), a wider cell (where the site was the same) by 0.009 eV (1.1%), and more held layers by 0.01 eV (1.2%), where the percentages are of those energies' mean size.", "method": "Plane-wave PAW DFT in our DFT code. rev-vdW-DF2 made the structures and vibrations, from starts that learned potentials proposed, and r²SCAN+rVV10, optB88-vdW and RPBE are single points on those structures. optB88-vdW is close kin to rev-vdW-DF2, so their agreement shows little. RPBE has no dispersion, so it binds large fragments too weakly, to the slab and to each other. A star marks what is adsorbed. Energies are electronic, with no zero-point energy unless they say so. PET-MAD ran with D3 dispersion. The slab is Ni36Si72, with its lowest 54 atoms held, in a cell of 1.15 nm² by 27.5 Å, with a dipole correction. Its k-mesh is 2×2 shifted for structures and 3×3 shifted for energies, which are extrapolated from a Gaussian smearing of 0.2 eV. Each energy had a search for lower electronic states. rev-vdW-DF2's also tested for a magnet, and the other methods have spin only where it found one. But r²SCAN+rVV10, which favours magnets, was tried with spin on this layer in any case. In a bond or a structure the slab's atoms are marked (s) and the layer's (l), and z is from the slab's highest atom under the layer alone. Atoms count as bonded within 1.22 times the sum of their covalent radii plus 0.1 Å, and hollows of different stacking aren't told apart. Wavenumbers are with the slab held still, so by the reduced mass the stretch of a bond to one of its atoms is too low, by up to about half where that atom is much the lighter. The layer is held still too, so the stretch of a heavy atom's bond to one of its light atoms can be several times too low. The layer serves as the surface. Its atoms stay near their places in the lowest arrangement found in which all touch the slab, and none of the slab's moves by over about 1.8 Å. Each energy is taken against that layer alone. Whatever the equation names is added to the whole layer. Whether such a layer would form, or last at a process's temperature, isn't tested here.", "the_layer_alone_in_rev-vdW-DF2": {"copies_by_their_bonds": {"Ni to 3 Ni and 4 Si": 9, "Ni to 1 Ni and 3 Si": 9}, "contacts_of_bonding_length_between_copies": {"Ni–Ni": 27}, "it_rebuilds_the_face": "It moves atoms of the slab by up to about 1.4 Å."}, "known_errors": ["Against 9 binding energies of H, O and small molecules on Ru, Rh and Ir, derived from measurements, the mean absolute error was 0.33 eV (29% of the mean size) in rev-vdW-DF2, 0.49 (43%) in r²SCAN+rVV10, 0.33 (29%) in optB88-vdW and 0.29 (25%) in RPBE. In rev-vdW-DF2, all of them were too strong. RPBE's error is mostly that of NH₃ and two alkanes, which it binds too weakly or not at all. In rev-vdW-DF2, 7 differences between them of over 0.2 eV (0.61 on average) were 25% off, and 100% had the right sign. So rev-vdW-DF2 missed our pass mark (0.2 eV and 25%, with differences under 50% off and 85% right in sign). Trends between faces are barely tested. No measured case had a halogen, a precursor or a large ligand, or was on Mo or a compound.", "That check is of clean faces. Among spectators only two values were checked, water's binding among O on Ru and CO's barrier to burning among O on Rh (with 0.44 of a layer, against the measured 0.5), and the mean absolute error was 0.18 eV (20% of the mean size) in rev-vdW-DF2, 0.33 (37%) in r²SCAN+rVV10, 0.18 (21%) in optB88-vdW and 0.27 (30%) in RPBE. These are too few for a pass.", "A lower arrangement may exist. A fragment that is no step's reactant has seldom had such a start.", "Of 161 random states and tops on covered faces, a search twice as long from another seed found one lower by over 0.1 eV for 29 (18%), by 1.12 eV at most, and only a higher one for 25. It found one for 1 of the 2 that had none.", "In 14 random cases with no spin in the narrower cells, VASP's r²SCAN+rVV10 gave the saddles' heights over their two ends within 0.008 eV of this program's on average (1.0% of their mean size), and 0.04 eV at worst."], "search": "The learned potential PET-MAD relaxed 32 starts, and then 16 changes to the lowest. Another learned potential relaxed the lowest again, with more starts. DFT relaxed 2 of the proposed structures.", "reaction": "SiH4(g) → SiH3* + 0.5 H2(g)", "its_energy_eV": {"covered": {"rev-vdW-DF2": -1.77, "r²SCAN+rVV10": -2.16, "optB88-vdW": -1.47, "RPBE": -1.17, "range": "0.99 eV, 60% of their mean size (0.69 eV without RPBE)", "signs": "agree"}, "clean": {"rev-vdW-DF2": -0.65, "r²SCAN+rVV10": -0.75, "optB88-vdW": -0.67, "RPBE": -0.29}}, "rise_from_the_clean_face_eV": {"rev-vdW-DF2": -1.12, "r²SCAN+rVV10": -1.41, "optB88-vdW": -0.8, "RPBE": -0.88, "range": "0.61 eV, 58% of their mean size (0.61 eV without RPBE)", "signs": "agree"}, "in_rev-vdW-DF2": {"bonded": "Si to 4 Ni and 3 Si; H to 1 Ni (×3)", "bonded_on_the_clean_face": "Si to 1 Si", "bonds_to_the_slab_Å": {"Si1–Ni(l)": [2.3, 2.35, 2.35, 2.35], "Si1–Si(s)": [2.92, 2.92, 2.92], "H2–Ni(l)": [1.72], "H3–Ni(l)": [1.72], "H4–Ni(l)": [1.72]}, "own_bonds_Å": {"Si1–H2": 1.6, "Si1–H3": 1.6, "Si1–H4": 1.6}, "bader_charge_e": 0.09, "bader_charges_e": {"Si1": 1.77, "H2": -0.56, "H3": -0.56, "H4": -0.56}, "work_function_eV": {"the_layer_alone": 4.96, "with_it": 4.83}, "wavenumbers_cm-1": "213 213 290 506 593 593 906 909 1044 1561 1584 1586", "structure_Å": "Si1 0.00 0.00 1.60; H2 0.00 1.48 2.23; H3 -1.28 -0.74 2.23; H4 1.28 -0.74 2.23; Si(s) 1.95 1.12 -0.26; Si(s) -1.94 1.12 -0.27; Si(s) 0.00 -2.25 -0.26; Ni(l) 0.00 0.00 -0.70; Ni(l) -1.85 -1.07 0.64; Ni(l) 1.85 -1.07 0.64; Ni(l) 0.00 2.14 0.64"}, "run_times": ["a search for a fragment's layers with the learned potential PET-MAD (135 atoms): 3,081 s on 16 vCPUs (AMD EPYC).", "anneals by molecular dynamics, and relaxations with a learned potential, and not DFT (126 atoms): 50 s on one shared H100.", "relaxations with a learned potential, and not DFT, 2 runs (126 to 130 atoms): 1 to 8 s each on one shared H100.", "rev-vdW-DF2 relaxation of a slab in our DFT code, 5 runs (126 to 130 atoms): 66 to 290 s each on 16 vCPUs (AMD EPYC, Intel Xeon).", "rev-vdW-DF2 single point on a slab in our DFT code, with a search for lower electronic states, 3 runs (126 to 130 atoms): 46 to 551 s each on 16 vCPUs (AMD EPYC, Intel Xeon).", "a search for a fragment's poses with the learned potential PET-MAD (130 atoms): 379 s on 16 vCPUs (Intel Xeon).", "r²SCAN+rVV10 single point on a slab in our DFT code, with a search for lower electronic states, 2 runs (126 to 130 atoms): 280 to 300 s each on 16 vCPUs (AMD EPYC).", "optB88-vdW single point on a slab in our DFT code, with a search for lower electronic states, 2 runs (126 to 130 atoms): 78 to 82 s each on 16 vCPUs (AMD EPYC, Intel Xeon).", "RPBE single point on a slab in our DFT code, with a search for lower electronic states, 2 runs (126 to 130 atoms): 46 to 69 s each on 16 vCPUs (AMD EPYC).", "r²SCAN+rVV10 single point on a slab in our DFT code, with a search for lower electronic states, 2 runs (126 to 130 atoms): 238 to 407 s each on 32 vCPUs (AMD EPYC).", "rev-vdW-DF2 force constants of an adsorbate by finite differences in our DFT code (130 atoms): 563 s on 16 vCPUs (AMD EPYC)."]}